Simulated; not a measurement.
{"formula": "Nb7Te12", "space_group": "C2/m", "property": "one free layer's structure and bands, and the energy to peel it off the crystal", "method": {"name": "r²SCAN+rVV10", "program": "dft", "known_error": "Layers with moments or a Hubbard U are all but untested against measurement, and in our tests of r²SCAN+rVV10 on others its exfoliation energies lay within the wide scatter of measurements for three crystals and 35% under the one measurement for a fourth, and of gapless layers only graphene has been compared, whose work function it put 0.3 eV too low."}, "notes": ["The layer's values leave out spin–orbit coupling.", "The free layer keeps the order of spins that it has within the crystal, though the crystal as a whole is antiferromagnetic, and no other was tried.", "r²SCAN can give a metal moments that the real one lacks, so the layer's may be false, and so may the bands that it has with them.", "The shortest contact between the crystal's layers is Te–Te.", "The layer was relaxed with about 14 Å of vacuum between its images, keeping its symmetry, and wasn't tested for distortions or unstable vibrations. Its cell is converged to about 0.3% by its stress, with any steps made between relaxations in fixed cells.", "The space group and the ground state are the bulk crystal's, as are the sizes of the errors in the later notes, though their warnings about the method hold for the layer too.", "The remaining notes are on the crystal's structure and ground state.", "r²SCAN+rVV10 can give a metal moments that are too large, or that the real one lacks, and can choose the wrong order."], "caution": "Some of these results are doubtful; see the notes after them.", "values": {"exfoliation_energy_meV_per_Å2": 26.0, "exfoliation_energy_meV_per_atom": 49, "exfoliation_energy_from_a_better_stacking_meV_per_Å2": 26.6, "layer_band_gap_eV": 0.0, "layer_states_at_fermi_level_per_eV_per_atom": 0.53, "layer_work_function_eV": 5.3, "layer_magnetic_order": "ferromagnetic", "layer_net_moment_μB_per_formula_unit": 0.33, "layer_thickness_between_outermost_nuclei_Å": 10.65, "layer_strain_when_freed_percent": 0.0, "layer_spacing_in_the_crystal_Å": 13.99, "shortest_contact_between_layers_Å": 3.96}, "structure": {"free_layer": {"layer_group_in_its_standard_setting": "p-31m", "cell": {"a": 6.427, "b": 6.427, "gamma": 120.0}, "columns": ["element", "x", "y", "height_Å", "moment_within_its_sphere_μB"], "atoms": [["Nb", 0.3333, 0.6667, -3.515, -0.14], ["Nb", 0.6667, 0.3333, -3.515, -0.14], ["Nb", 0.0, 0.0, -3.47, -0.12], ["Nb", 0.0, 0.0, 0.0, 1.12], ["Nb", 0.0, 0.0, 3.47, -0.12], ["Nb", 0.3333, 0.6667, 3.515, -0.14], ["Nb", 0.6667, 0.3333, 3.515, -0.14], ["Te", 0.0, 0.6695, -5.324, 0.0], ["Te", 0.3305, 0.3305, -5.324, 0.0], ["Te", 0.6695, 0.0, -5.324, 0.0], ["Te", 0.0, 0.6587, -1.707, -0.01], ["Te", 0.3412, 0.3412, -1.707, -0.01], ["Te", 0.6587, 0.0, -1.707, -0.01], ["Te", 0.0, 0.3412, 1.707, -0.01], ["Te", 0.3412, 0.0, 1.707, -0.01], ["Te", 0.6587, 0.6587, 1.707, -0.01], ["Te", 0.0, 0.3305, 5.324, 0.0], ["Te", 0.3305, 0.0, 5.324, 0.0], ["Te", 0.6695, 0.6695, 5.324, 0.0]], "relaxed_in": "r²SCAN+rVV10"}, "bulk_crystal": {"cell": {"a": 6.427, "b": 11.131, "c": 14.154, "beta": 98.71}, "sites": [["Nb", "2a", 0, 0, 0], ["Nb", "4i", 0.0831, 0, 0.2491], ["Nb", "8j", 0.084, 0.3334, 0.2518], ["Te", "4i", 0.2042, 0, 0.6199], ["Te", "4i", 0.3002, 0, 0.8777], ["Te", "8j", 0.2113, 0.1705, 0.1223], ["Te", "8j", 0.2077, 0.3345, 0.6198]], "relaxed_in": "r²SCAN+rVV10", "starting_structure": "a guess, made by putting other elements into a known structure and scaling its cell"}}, "ground_state": {"method": "r²SCAN+rVV10", "program": "dft", "energy_above_hull_meV_per_atom": 15, "magnetic_order": "antiferromagnetic", "kind_of_order_is_decided_in_this_method": false}, "notes_on_the_results": {"notes": ["By an estimate from runs of rigid layers, the crystal would gain 0.6 meV/Å² by sliding its layers to another stacking.", "The remaining notes are on the crystal's structure and ground state.", "The magnetic order is undecided, since the lowest states are too close to rank with confidence."]}, "run_times": {"this_property": ["r²SCAN+rVV10 single point, 10 runs (spin-polarised): from 27 s (19 atoms, 81 k-points, cell with vacuum) to 7.6 min (38 atoms, 243 k-points) on 16 vCPUs (AMD EPYC), summing to 42 min.", "r²SCAN+rVV10 relaxation in a fixed cell, 2 runs (19 atoms, 81 k-points, spin-polarised, cell with vacuum, 4 steps): 28 to 30 s each on 16 vCPUs (AMD EPYC).", "r²SCAN+rVV10 single point with band energies (19 atoms, 81 k-points, bands at 47 k-points, spin-polarised, cell with vacuum): 53 s on 16 vCPUs (AMD EPYC).", "Together these used 12 vCPU-hours."]}}